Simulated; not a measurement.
{"formula": "Ca5Ga2Sb6", "space_group": "Pbam", "property": "Mössbauer parameters", "of": {"nucleus": "121Sb"}, "method": {"name": "r²SCAN+rVV10", "program": "dft", "known_error": "In our tests its isomer shifts missed 16 measured ones by 0.5 mm/s on average, and its quadrupole couplings missed 83 measured ones of various elements, three of them Sb's, by 10% in the median."}, "notes": ["The parameters are for atoms at rest. Velocities are for the γ ray of 37.13 keV. The coupling is eQVzz, for the ground level's tabulated quadrupole moment Q of −543 mb (Stone, IAEA, INDC(NDS)-0833, 2021). A site's number counts its element's sites in the structure's order.", "The isomer shift is against InSb, from the density at the nucleus by a straight line that is fitted to the measured shifts of 16 sites. In our tests that line put InSb itself at +0.47 mm/s, and not at zero. How well it ranks similar crystals hasn't been tested.", "Spin–orbit coupling is left out, which can move the gradients at and beside Sb. In our tests it moved some heavy elements' by next to nothing, and Bi's in Bi₂Se₃ by over half.", "The remaining notes are on the crystal's structure and ground state.", "The ground state's band edges weren't searched for again with spin–orbit coupling, so its gap with that may be too wide. The ground state's two gaps alone don't show whether spin–orbit coupling has inverted the bands."], "caution": "The crystal's structure or ground state is in some doubt; see the notes after the results.", "values": {"sites": {"Sb1": {"isomer_shift_mm_per_s": 0.47, "quadrupole_coupling_mm_per_s": 13.66, "Vzz_1e21_V_per_m2": -31.2, "asymmetry": 0.61, "Vzz_axis": "along a"}, "Sb2": {"isomer_shift_mm_per_s": 0.36, "quadrupole_coupling_mm_per_s": -16.63, "Vzz_1e21_V_per_m2": 37.9, "asymmetry": 0.77, "Vzz_axis": "towards a neighbouring Sb"}, "Sb3": {"isomer_shift_mm_per_s": 1.12, "quadrupole_coupling_mm_per_s": -9.73, "Vzz_1e21_V_per_m2": 22.2, "asymmetry": 0.36, "Vzz_axis": "towards a neighbouring Ga"}}, "mean_isomer_shift_mm_per_s": 0.65}, "structure": {"cell": {"a": 12.056, "b": 13.959, "c": 4.439}, "sites": [["Ca", "2a", 0, 0, 0], ["Ca", "4g", 0.0914, 0.2475, 0], ["Ca", "4g", 0.1726, 0.516, 0], ["Ga", "4h", 0.1704, 0.7113, 0.5], ["Sb", "4g", 0.1624, 0.8219, 0], ["Sb", "4h", 0.0242, 0.4002, 0.5], ["Sb", "4h", 0.1553, 0.0922, 0.5]], "relaxed_in": "r²SCAN+rVV10", "starting_structure": "a calculated one from the Materials Project"}, "ground_state": {"method": "r²SCAN+rVV10", "program": "dft", "energy_above_hull_meV_per_atom": 0, "magnetic_order": "none"}, "notes_on_the_results": {"notes": ["By Löwdin's projections, Sb1's valence shell holds 1.53 s and 3.75 p electrons, of which the p orbital along the axis of Vzz holds 1.50 electrons, and the two across it 1.13 each on average; Sb2's valence shell holds 1.57 s and 3.77 p electrons, of which the p orbital along the axis of Vzz holds 0.97 electrons, and the two across it 1.40 each on average; Sb3's valence shell holds 1.54 s and 4.05 p electrons, of which the p orbital along the axis of Vzz holds 1.16 electrons, and the two across it 1.44 each on average. These counts move charge from anions to cations, so they compare only between sites with like neighbours, and to about 0.03 electron. In our tests such counts followed large changes of a gradient, but not always those of about 10%. In a few test crystals an s electron was worth about −19 mm/s of shift, and a p electron +1.", "The remaining notes are on the crystal's structure and ground state.", "In r²SCAN+rVV10, a gap as narrow as this crystal's is often half the real one, or less."]}, "run_times": {"this_property": ["r²SCAN+rVV10 single point with electric field gradients (26 atoms, 81 k-points): 24 s on 16 vCPUs (AMD EPYC).", "r²SCAN+rVV10 single point (26 atoms, 81 k-points): 22 s on 16 vCPUs (AMD EPYC).", "Together these used 12 vCPU-minutes."]}}